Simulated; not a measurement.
{"reaction": "[RuO₂F₂(H₂O)₂] + 2 e⁻ ⇌ [RuF₂(OH)₄]²⁻", "what": "Reduction of Ru(VI) with 2 × fluoride, at a net charge of 0, to Ru(IV), with no proton", "ligand": {"name": "fluoride", "as_a_neutral_molecule": "HF", "SMILES_without_its_movable_protons,_and_with_its_donors_numbered": "[F-:1]"}, "about": "An equilibrium in water at 25 °C and infinite dilution, of the sort that decides what wet etches, cleans and polishes dissolve and keep in solution. A complex here has one central atom, and is given in its lowest form found, with whatever number of bound waters that has. Ions and ligands are crossed to fill series, so many of these species would really precipitate, polymerise or react further, or form too slowly to be seen, and none of that is considered.", "series": ["Reduction of M(VI) with 2 × fluoride, at a net charge of 0, to M(IV), with no proton", "Reduction of Ru(VI) with 2 × L, at a net charge of 0, to Ru(IV), with no proton", "Reduction of Ru(VI) with n × fluoride, at a net charge of 0, to Ru(IV), with no proton", "Reduction of Ru(VI) with 2 × fluoride, at a net charge of q, to Ru(IV), with no proton"], "method": {"solvent": "There are two models of the water, both inside a continuum. The fuller one gives each solute 12 explicit outer waters, beyond any that are bound to its centre. The other has no outer waters. The continuum has no hydrogen bonds, and hydrates small or highly charged ions too weakly, so without outer waters a reaction that neutralises charge is often too favourable by many powers of ten.", "structures": "The learned potential OrbMol-v2, with a cheap continuum and corrections from DFT, searched the number of bound waters, the donors, the protons' places, the shape and the conformation. The lowest forms were then relaxed in B3LYP-D4 by PySCF, in C-PCM water with SMD's radii, with def2-SVP on H to F, def2-TZVP on heavier atoms (less the main groups' f functions), and diffuse functions on N, chalcogens and halogens. They were ranked by their free energy in ωB97M-V, the main method, less 8 kJ/mol for each bound water, which is our estimate of its gain from outer waters. The lowest was given outer waters, as were any close second and any likely form with one or two more bound waters, which may last only among outer ones. The lowest of those was then taken, by that method and the potential's vibrations, or by DFT's own where those were in doubt. It's used in every method. The model with no outer waters uses the form from which that cluster was begun, which needn't be its own lowest. Except under its clusters, a species is described below as it is with no outer waters.", "outer_waters": "The learned potential searched about 250 arrangements of the outer waters on that form, and B3LYP-D4 relaxed the whole of the likeliest cluster in which the solute keeps its protons and ligands. Its vibrations are from one-sided differences of DFT's forces, less the potential's estimate of their anharmonic error. A solute X has the chemical potential of X(H₂O)₁₂, less that of (H₂O)₁₂ at a twelfth of the liquid's concentration. One minimum so stands for the liquid's many arrangements. Bound waters may come off as it relaxes, which leaves more than 12 outer ones, and those further ones are subtracted at water's own chemical potential. The solute's conformation isn't searched again among the waters, so it may keep an inner hydrogen bond that they would really open. A free ligand, or an ion with only water's ligands, usually has the mean of two or three independent searches. Any CCSD(T) value with outer waters is ωB97M-V's, plus what CCSD(T) changes in the reaction without them, in which each proton is for this counted as H₃O⁺ less H₂O. There is none if a species has another form among the waters.", "free_energies": "All methods share the terms for nuclear motion: a rigid rotor with B3LYP-D4's unscaled harmonic vibrations, from differences of its forces, with Grimme's free-rotor entropy for modes under about 100 cm⁻¹. Small imaginary wavenumbers, which waters' nearly free turns often give, count as real. The terms include the spin's multiplicity and the symmetry number, which for a complex and its clusters is that of its donors on the nearest ideal polyhedron, halved if it's chiral and its ligand isn't. A linear complex has the whole molecule's, if that is larger. Other forms, conformers and orbital degeneracy aren't counted. Solutes are at 1 mol/L, and water is the pure liquid.", "stand_ins": "So it searched again, with a closed-shell element standing in for the centre, for the outer waters of [RuO₂F₂(H₂O)], and for the forms and outer waters of [RuF₂(OH)₄]²⁻. DFT relaxed both results with the real element, and the second was taken if it was clearly lower or a new form.", "energies": "Final energies are single points by PySCF, in the def2-TZVPD basis with density fitting, in SMD's continuum of water at 25 °C, with SMD18's radii for Br and I and at least 2 Å for each metal. Elements past Kr have def2's scalar-relativistic core potentials, and there is no other relativity, no spin–orbit coupling and no counterpoise correction. The second continuum is C-PCM, with 1.2 times the van der Waals radii (1.32 Å for H, and at least 2.4 Å for metals) and no surface tensions. The values in a vacuum are on the same structures. There most ions with two or more negative charges don't bind their last electrons, which only the basis holds in. Open shells are unrestricted. Several fillings of the centre's open shell were tried where its levels lie close. ", "water": "With outer waters, a water molecule's chemical potential is the step from (H₂O)₁₂ to (H₂O)₁₃, by the means of about 16 searches of each. Without them, it's that of one molecule in the continuum, at 55.34 mol/L.", "protons": "With outer waters, the proton's chemical potential is calculated, as the step from (H₂O)₁₂ to H⁺(H₂O)₁₂. Without them it isn't calculated: its hydration free energy is −1112.5 kJ/mol, which Tissandier and colleagues derived from measurements (as given by Kelly, Cramer and Truhlar, J. Phys. Chem. B 111, 408).", "electrons": "The electron is at the standard hydrogen electrode, with H₂ gas at 1 bar calculated in the same method.", "properties": "Charges, spins and Wiberg's bond orders are of ωB97M-V's orbitals in SMD, in intrinsic atomic orbitals that are built on the free atoms' Hartree–Fock orbitals. The frontier levels are that calculation's too, where the lowest empty one is often a diffuse state, and the dipole is about the centre of mass.", "tests": "Of 464 species that were searched again with twice the starts, 13 came out over 14 kJ/mol lower with outer waters, which is 2.5 powers of ten in a constant, and 13 as much higher. The largest fall was 25 kJ/mol. Of 925 searches of outer waters on ions that had several, 1 ended over 25 kJ/mol above their middle one, or the lower of two. Such a stray is left out, but wouldn't be noticed in a complex with a ligand, which nearly always has only one. In 189 reactions with no outer waters, ωB97M-V/def2-QZVPPD was 2.9 kJ/mol from the main method on average (4.2% of their free energies' mean size). In 189 reactions with no outer waters, ωB97M-V by Psi4 was 0.9 kJ/mol from the main method on average (1.3% of their free energies' mean size).", "runs": "The runs below include those on rival forms, whose warnings needn't apply to the forms that are used."}, "results": [{"model": "with 12 outer waters", "equation": "[RuO₂F₂(H₂O)₂] + 2 e⁻ ⇌ [RuF₂(OH)₄]²⁻", "known_error": "Against 76 potentials that were measured, or follow from measured constants, ωB97M-V's values with 12 outer waters were 0.20 V off on average (34% of their mean size), with a mean error of +0.12. The other methods' average misses were: PBE0-D3(BJ) 0.19, r²SCAN-D4 0.31, CCSD(T) 0.08 (on 12). Between like-charged cases that differ only in the ion or the ligand, the 104 changes were off by 35% of their measured mean size, and 96% of the 83 of 0.2 V or more had the right sign. Within one oxidation state, the 46 changes were off by 14% of their measured mean size, and 100% of the 35 of 0.2 V or more had the right sign. The check of ωB97M-V, whose marks were 0.3 V, 50% and 85%, was passed. For the 2 with this case's charges, the mean error was −0.18. Too few have this ion or this ligand to give an error for those.", "scatter": "Independent searches of one solute's outer waters scatter by about 6 kJ/mol, which here is a standard deviation of about 0.04 in the value.", "standard potential against the hydrogen electrode, in V": {"ωB97M-V": 1.21, "PBE0-D3(BJ)": 1.02, "r²SCAN-D4": 0.68}, "agreement": "The 3 methods agree in sign, and span 0.53, or 44% of ωB97M-V's value. They share the structures and the model of the water, whose errors aren't in that spread."}, {"model": "with no outer waters", "equation": "[RuO₂F₂(H₂O)] + H₂O + 2 e⁻ ⇌ [RuF₂(OH)₄]²⁻", "known_error": "Against 76 potentials that were measured, or follow from measured constants, ωB97M-V's values with no outer waters were 0.47 V off on average (83% of their mean size), with a mean error of +0.43. The other methods' average misses were: PBE0-D3(BJ) 0.36, r²SCAN-D4 0.27, LC-ωPBE-D3(BJ) 0.44, CCSD(T) 0.29 (on 12). Between like-charged cases that differ only in the ion or the ligand, the 104 changes were off by 29% of their measured mean size, and 99% of the 83 of 0.2 V or more had the right sign. Within one oxidation state, the 46 changes were off by 18% of their measured mean size, and 100% of the 35 of 0.2 V or more had the right sign. The check of ωB97M-V, whose marks were 0.3 V, 50% and 85%, was missed. For the 2 with this case's charges, the mean error was −0.12. Too few have this ion or this ligand to give an error for those.", "standard potential against the hydrogen electrode, in V": {"ωB97M-V": 1.2, "PBE0-D3(BJ)": 0.81, "r²SCAN-D4": 0.56, "LC-ωPBE-D3(BJ)": 1.01}, "agreement": "The 4 methods agree in sign, and span 0.64, or 53% of ωB97M-V's value. They share the structures and the model of the water, whose errors aren't in that spread.", "in_another_continuum": {"ωB97M-V in C-PCM": 1.15}}], "free_energy's_parts_kJ_per_mol, with H₂ as the reductant": {"ωB97M-V energy in a vacuum": 2793.4, "ωB97M-V SMD solvation": -789.7, "the protons' cited hydration": -2225.1, "B3LYP-D4 nuclear motion, with spin and symmetry": -11.1, "total with no outer waters": -232.4, "ωB97M-V change to the model with outer waters": -0.2, "total with 12 outer waters": -232.6}, "species": [{"species": "[RuO₂F₂(H₂O)]", "spin": "triplet", "spins_tried": ["triplet", "singlet"], "ωB97M-V_⟨S²⟩": 2.009, "coordination_number": 5, "shape": "trigonal bipyramidal", "opposite_each_other": ["F and H₂O"], "bonds_to_the_centre": [{"donor": "F", "B3LYP-D4_lengths_Å": [1.877, 1.921], "ωB97M-V_bond_orders": [0.51, 0.47]}, {"donor": "O", "B3LYP-D4_lengths_Å": [1.694, 1.695], "ωB97M-V_bond_orders": [1.58, 1.57]}, {"donor": "H₂O", "B3LYP-D4_lengths_Å": [2.107], "ωB97M-V_bond_orders": [0.29]}], "ωB97M-V_charges_e": {"Ru": 1.9, "F, on average": -0.59, "O, on average": -0.47, "H₂O": 0.22}, "ωB97M-V_spin_on_the_centre": 0.95, "most_positive_proton": {"on": "O", "ωB97M-V_charge_e": 0.458, "B3LYP-D4_bond_length_Å": 0.975}, "ωB97M-V_levels_eV": {"highest filled": -10.644, "lowest empty": -2.244}, "ωB97M-V_dipole_D": 9.46, "ωB97M-V_SMD_solvation_energy_kJ_per_mol": -98.4, "B3LYP-D4_zero_point_energy_kJ_per_mol": 94.5, "symmetry_number": 1, "searched": {"relaxations by the learned potential": 264, "constitutions ranked by DFT": 16, "forms that DFT began to relax": 13}, "other_forms": [{"form": "[RuOF₂(OH)₂]", "spin": "singlet", "shape": "trigonal bipyramidal", "donors": {"F": 2, "O": 1, "OH": 2}, "free_energy_above_it_with_no_outer_waters_kJ_per_mol": {"ωB97M-V": 6.6, "PBE0-D3(BJ)": 16.3, "r²SCAN-D4": 12.5, "LC-ωPBE-D3(BJ)": 18.2}}, {"form": "[RuOF₂(OH)₂(H₂O)]", "spin": "singlet", "shape": "octahedral", "donors": {"F": 2, "OH": 2, "O": 1, "H₂O": 1}, "free_energy_above_it_with_no_outer_waters_kJ_per_mol": {"ωB97M-V": 20.1, "PBE0-D3(BJ)": 32.7, "r²SCAN-D4": 15.6, "LC-ωPBE-D3(BJ)": 37.3}}], "B3LYP-D4_harmonic_wavenumbers_cm⁻¹": "134 159 213 226 242 249 293 323 416 545 604 652 840 889 957 1606 3692 3764", "B3LYP-D4_atoms_Å": "Ru 0.000 0.000 0.000; F -1.477 0.477 -1.055; F -0.899 -1.662 0.350; O 1.418 -0.737 -0.567; O 0.166 0.399 1.638; O 0.765 1.861 -0.628; H 1.689 2.015 -0.359; H 0.256 2.626 -0.300", "forms_compared_with_outer_waters": {"about": "Each is from its own search, and as DFT left it. Their free energies are by ωB97M-V and the learned potential's vibrations, and are unsure by about 10 kJ/mol. ", "forms": [{"form": "[RuO₂F₂(H₂O)₂]", "spin": "triplet", "shape": "octahedral", "donors": {"F": 2, "O": 2, "H₂O": 2}, "free_energy_kJ_per_mol": 0}, {"form": "[RuO₂F₂(H₂O)]", "spin": "triplet", "shape": "trigonal bipyramidal", "donors": {"F": 2, "O": 2, "H₂O": 1}, "free_energy_kJ_per_mol": 24}, {"form": "[RuOF₂(OH)₂]", "spin": "singlet", "shape": "trigonal bipyramidal", "donors": {"F": 2, "O": 1, "OH": 2}, "free_energy_kJ_per_mol": 49}, {"form": "[RuOF₂(OH)₂(H₂O)]", "spin": "singlet", "shape": "octahedral", "donors": {"F": 2, "OH": 2, "O": 1, "H₂O": 1}, "free_energy_kJ_per_mol": 52}]}, "its_clusters_with_outer_waters": [{"its_form_in_this_cluster": {"form": "[RuO₂F₂(H₂O)₂]", "spin": "triplet", "shape": "octahedral", "donors": {"F": 2, "O": 2, "H₂O": 2}}, "hydrogen_bonds_given_to_the_outer_waters": 4, "hydrogen_bonds_taken_from_them": 2, "ωB97M-V_charge_on_them_e": 0.33, "B3LYP-D4_bonds_to_the_centre_Å": {"F": [1.951, 1.989], "O": [1.707, 1.708], "H₂O": [2.067, 2.187]}, "ωB97M-V_chemical_potential_less_that_with_no_outer_waters_kJ_per_mol": -27.1}], "the_first_cluster's_B3LYP-D4_atoms_Å": "Ru 0.000 0.000 0.000; F -1.004 1.241 -1.186; F -0.737 -1.454 -1.071; O 1.258 -0.980 0.612; O -1.251 -0.087 1.158; O 0.795 1.673 0.917; H 0.841 2.482 0.300; H 1.734 1.514 1.248; O 1.397 0.366 -1.643; H 2.349 0.412 -1.323; H 1.252 1.192 -2.191; O 4.011 -2.333 -0.886; H 4.810 -2.740 -1.253; H 3.336 -2.352 -1.618; O 0.923 3.758 -0.631; H 1.713 4.286 -0.441; H 1.041 3.424 -1.557; O 2.170 -2.100 -2.866; H 2.740 -1.737 -3.587; H 1.722 -1.308 -2.505; O 4.877 1.111 -3.239; H 4.602 0.946 -2.303; H 5.839 1.229 -3.219; O 3.906 0.401 -0.806; H 4.060 -0.573 -0.735; H 3.820 0.742 0.115; O 3.269 2.781 -4.708; H 3.915 2.250 -4.182; H 3.641 3.676 -4.740; O 3.859 -0.980 -4.741; H 3.375 -0.561 -5.469; H 4.260 -0.230 -4.240; O 3.260 1.232 1.725; H 3.309 0.439 2.332; H 3.686 1.964 2.196; O 3.306 -0.954 3.266; H 3.366 -1.764 2.696; H 4.074 -0.999 3.856; O -1.450 1.904 -3.766; H -2.120 2.604 -3.802; H -1.426 1.621 -2.826; O 3.356 -3.153 1.653; H 3.592 -2.904 0.726; H 4.003 -3.827 1.907; O 1.121 2.588 -3.065; H 1.849 2.703 -3.728; H 0.268 2.486 -3.545"}, {"species": "[RuF₂(OH)₄]²⁻", "spin": "triplet", "spins_tried": ["triplet", "singlet"], "ωB97M-V_⟨S²⟩": 2.009, "coordination_number": 6, "shape": "octahedral", "opposite_each_other": ["F and OH", "F and OH", "OH and OH"], "bonds_to_the_centre": [{"donor": "F", "B3LYP-D4_lengths_Å": [1.982, 2.032], "ωB97M-V_bond_orders": [0.41, 0.35]}, {"donor": "OH", "B3LYP-D4_lengths_Å": [1.947, 1.969, 1.995, 1.995], "ωB97M-V_bond_orders": [0.65, 0.6, 0.55, 0.53]}], "ωB97M-V_charges_e": {"Ru": 1.73, "F, on average": -0.72, "OH, on average": -0.57}, "ωB97M-V_spin_on_the_centre": 1.67, "most_positive_proton": {"on": "O", "ωB97M-V_charge_e": 0.381, "B3LYP-D4_bond_length_Å": 0.97}, "ωB97M-V_levels_eV": {"highest filled": -8.647, "lowest empty": -0.049}, "ωB97M-V_dipole_D": 4.77, "ωB97M-V_SMD_solvation_energy_kJ_per_mol": -918.9, "B3LYP-D4_zero_point_energy_kJ_per_mol": 147.3, "symmetry_number": 2, "searched": {"relaxations by the learned potential": 528, "constitutions ranked by DFT": 25, "forms that DFT began to relax": 30}, "other_forms": [{"form": "[RuF₂(OH)₄]²⁻", "spin": "singlet", "shape": "octahedral", "donors": {"F": 2, "OH": 4}, "free_energy_above_it_with_no_outer_waters_kJ_per_mol": {"ωB97M-V": 64.6, "PBE0-D3(BJ)": 76.4, "r²SCAN-D4": 77.4, "LC-ωPBE-D3(BJ)": 81.3}}], "B3LYP-D4_harmonic_wavenumbers_cm⁻¹": "159 176 185 196 200 229 238 248 252 260 278 327 418 420 441 485 507 524 574 827 838 894 904 3759 3761 3763 3768", "B3LYP-D4_atoms_Å": "Ru 0.000 0.000 0.000; F -1.672 0.133 -1.147; F -0.638 -1.795 0.546; O -0.985 0.836 1.520; O 0.539 1.778 -0.585; O 1.579 -0.215 1.157; O 1.000 -0.808 -1.526; H 2.294 -0.610 0.633; H 0.406 -0.853 -2.292; H 1.103 1.686 -1.369; H -0.395 0.903 2.287", "its_clusters_with_outer_waters": [{"hydrogen_bonds_given_to_the_outer_waters": 4, "hydrogen_bonds_taken_from_them": 10, "ωB97M-V_charge_on_them_e": -0.6, "B3LYP-D4_bonds_to_the_centre_Å": {"F": [1.985, 2.03], "OH": [1.934, 1.972, 1.994, 2.004]}, "ωB97M-V_chemical_potential_less_that_with_no_outer_waters_kJ_per_mol": -32.4}], "the_first_cluster's_B3LYP-D4_atoms_Å": "Ru 0.000 0.000 0.000; F -1.727 0.310 -1.020; F -0.446 -1.934 -0.027; O -1.038 0.188 1.693; O 0.338 1.903 -0.043; O 1.623 -0.422 1.038; O 1.040 -0.239 -1.696; H 2.271 -0.888 0.469; H 0.438 -0.283 -2.461; H 1.026 2.131 -0.712; H -0.506 -0.118 2.452; O 0.893 -1.146 3.511; H 1.283 -0.966 2.616; H 1.366 -0.548 4.108; O 2.392 2.105 -1.932; H 3.107 2.115 -1.258; H 2.055 1.175 -1.951; O 4.319 2.171 0.103; H 3.848 2.005 0.966; H 4.857 2.965 0.236; O -1.829 3.563 -0.166; H -1.038 2.968 -0.203; H -1.463 4.460 -0.194; O -0.712 -3.198 -2.366; H 0.174 -3.469 -2.648; H -0.574 -2.767 -1.489; O 5.407 -0.050 -1.089; H 5.071 0.772 -0.657; H 5.633 0.218 -1.992; O 2.941 1.538 2.331; H 2.459 0.795 1.878; H 2.236 2.206 2.475; O -3.468 -0.965 1.775; H -3.981 -0.414 2.383; H -2.570 -0.535 1.745; O -2.051 2.580 2.507; H -2.113 3.051 1.650; H -1.707 1.689 2.237; O 3.172 -1.727 -1.018; H 3.958 -1.141 -1.102; H 2.428 -1.231 -1.443; O -1.359 -0.673 -3.475; H -1.610 -0.264 -2.613; H -1.170 -1.605 -3.230; O 0.778 3.311 2.232; H 0.650 2.836 1.371; H -0.091 3.183 2.659"}], "run_times": ["a search by a learned potential (OrbMol-v2, with a cheap continuum), with single points and forces by B3LYP-D4 in C-PCM water in PySCF, 4 runs (11 to 14 atoms): 126 to 221 s each on 8 vCPUs (AMD EPYC).", "relaxation of the likeliest forms by B3LYP-D4 in C-PCM water, in PySCF, 6 runs (11 atoms): 153 to 1,293 s each on 8 vCPUs (AMD EPYC, Intel Xeon).", "a search by a learned potential (OrbMol-v2, with a cheap continuum), with single points by B3LYP-D4 in C-PCM water in PySCF (3 atoms): 18 s on 8 vCPUs (AMD EPYC).", "relaxation of the likeliest forms by B3LYP-D4 in C-PCM water, in PySCF (3 atoms): 17 s on 4 vCPUs (AMD EPYC).", "vibrations by B3LYP-D4 in C-PCM water, in PySCF, 6 runs (2 to 11 atoms): 5 to 321 s each on 4 vCPUs (AMD EPYC, Intel Xeon).", "def2-TZVPD single points in PySCF, in four functionals in SMD water, and in ωB97M-V also in C-PCM and a vacuum, 16 runs (2 to 11 atoms): 5 to 345 s each on 4 vCPUs (AMD EPYC, Intel Xeon).", "a search for forms with more bound waters by a learned potential (OrbMol-v2, with a cheap continuum), with single points by B3LYP-D4 in C-PCM water in PySCF (11 atoms): 40 s on 8 vCPUs (AMD EPYC).", "a search of outer waters by a learned potential (OrbMol-v2, with a cheap continuum), 5 runs (44 to 47 atoms): 482 to 829 s each on 32 vCPUs (AMD EPYC, Intel Xeon).", "relaxation with outer waters by B3LYP-D4 in C-PCM water, in PySCF, 10 runs (44 to 47 atoms): 649 to 1,447 s each on 16 vCPUs (AMD EPYC, Intel Xeon).", "a search of outer waters by a learned potential (OrbMol-v2, with a cheap continuum), with a closed-shell stand-in for the centre, 5 runs (44 to 47 atoms): 790 to 1,273 s each on 32 vCPUs (AMD EPYC).", "def2-TZVPD single points in PySCF, in three functionals in SMD water, 5 runs (44 to 47 atoms): 1,184 to 1,464 s each on 16 vCPUs (AMD EPYC).", "vibrations with outer waters by B3LYP-D4 in C-PCM water, in PySCF, 4 runs (47 atoms): 1,904 to 3,399 s each on 32 vCPUs (AMD EPYC, Intel Xeon).", "a search by a learned potential (OrbMol-v2, with a cheap continuum and a closed-shell stand-in for the centre), with single points and forces by B3LYP-D4 in C-PCM water in PySCF, 2 runs (11 atoms): 133 to 316 s each on 8 vCPUs (AMD EPYC).", "vibrations by B3LYP-D4 in C-PCM water, in PySCF (11 atoms): 147 s on 16 vCPUs (AMD EPYC).", "relaxation by B3LYP-D4 in C-PCM water, in PySCF (2 atoms): 17 s on 4 vCPUs (AMD EPYC)."]}